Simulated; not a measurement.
{"formula": "UMoO6", "space_group": "P2_1/c", "property": "spin–orbit splittings at the band edges", "method": {"name": "r²SCAN with spin–orbit coupling", "program": "dft", "known_error": "In our tests on 11 semiconductors with no atom heavier than tellurium, r²SCAN's split-off energies were typically 5% under the measured ones (in Carrier and Wei, arXiv:cond-mat/0403409), while its gaps are usually too narrow, and its spin splittings have had only one test against measurement (Sakano et al., arXiv:1205.3005)."}, "notes": ["The bands, and so the gap, were made self-consistent with spin–orbit coupling, with no atom moved.", "The crystal has an inversion, which with time reversal keeps every level twofold, so no band's spins are split.", "Coordinates of k are in the reciprocal axes of the conventional cell.", "The remaining notes are on the crystal's structure and ground state.", "Where empty 5f levels set the gap, that in r²SCAN can be far narrower than a hybrid functional's, and we haven't tested it against measurement.", "With spin–orbit coupling a gap in r²SCAN is usually too narrow, so it needn't be nearer the real one than the gap without."], "structure": {"cell": {"a": 7.235, "b": 5.591, "c": 13.608, "beta": 104.83}, "sites": [["U", "4e", 0.1661, 0.179, 0.3515], ["Mo", "4e", 0.2896, 0.5882, 0.6046], ["O", "4e", 0.073, 0.0536, 0.7789], ["O", "4e", 0.1308, 0.6732, 0.1071], ["O", "4e", 0.2017, 0.1036, -0.0004], ["O", "4e", 0.2441, 0.5926, 0.9162], ["O", "4e", 0.3001, 0.075, 0.2163], ["O", "4e", 0.4772, 0.1874, 0.8923]], "relaxed_in": "r²SCAN", "starting_structure": "a calculated one from the Materials Project"}, "values": {"r²SCAN_gap_without_the_coupling_eV": 2.6, "r²SCAN_gap_with_the_coupling_eV": 2.26, "valence_top_at": "near k = (0.5, 0.27, 0)", "conduction_bottom_at": "near k = (0, 0.29, 0)", "valence_spin_splitting_meV": 0, "valence_spin_splitting_coefficient_α_eV_Å": 0, "conduction_spin_splitting_meV": 0, "conduction_spin_splitting_coefficient_α_eV_Å": 0}, "ground_state": {"method": "r²SCAN", "program": "dft", "energy_above_hull_meV_per_atom": 0, "magnetic_order": "none"}, "notes_on_the_results": {"notes": ["Without the coupling, neither edge is a threefold level that lies clear of the other bands, so no split-off energy is given."]}, "run_times": {"this_property": ["r²SCAN+SOC single point with band energies (32 atoms, 24 k-points, with a search for the band edges over many further k-points): 42 min on 16 vCPUs (AMD EPYC)."]}}